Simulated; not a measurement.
{"formula": "EuZn13", "space_group": "Fm-3c", "property": "Bader charges", "method": {"name": "r²SCAN, with Bader's analysis of the density", "program": "our DFT code", "known_error": "In our tests on over 100 crystals, our DFT code's and VASP's mean charges of an element differed by 0.01 e in the median, and by about 0.3 e at most, in perchlorates, where our DFT code's match a calculation with all the electrons."}, "notes": ["A Bader charge is not an oxidation state: in a salt it's usually smaller, and in an alloy it also counts how the atoms share the space.", "Our own script averages the atoms' charges, and gives any maximum of the density on a bond between two like atoms of a non-metal or metalloid to those atoms.", "Electrons between the atoms, as in an electride, count as an atom's unless the density has a maximum there.", "The remaining notes are on the crystal's structure and ground state.", "r²SCAN puts Eu's filled 4f levels too high, which narrows the gap of a compound of divalent Eu or closes it, and its volume can be 5% too small.", "r²SCAN can choose the wrong magnetic order in a metal."], "values": {"mean_charges_e": {"Eu": 1.35, "Zn": -0.1}, "mean_basin_volumes_Å3": {"Eu": 21.1, "Zn": 15.2}}, "structure": {"cell": {"a": 12.045}, "sites": [["Eu", "8a", 0.25, 0.25, 0.25], ["Zn", "8b", 0, 0, 0], ["Zn", "96i", 0, 0.1202, 0.1793]], "relaxed_in": "r²SCAN", "starting_structure": "a measured one from the Crystallography Open Database"}, "ground_state": {"method": "r²SCAN", "program": "our DFT code", "energy_above_hull_meV_per_atom": 1, "magnetic_order": "ferromagnetic"}, "run_times": {"this_property": ["Our DFT code, r²SCAN single point with Bader charges (28 atoms, 6×6×6 k-mesh, spin-polarised): 60 s on 16 vCPUs (AMD EPYC)."]}}